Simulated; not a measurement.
{"formula": "Ba6ZrS8", "space_group": "Fm-3m", "property": "phonon spectrum", "method": {"name": "harmonic phonons by finite displacements in r²SCAN+rVV10", "program": "The DFT code for the forces and phonopy 4.13 for the interpolation, with our own scripts for the force constants and sums", "known_error": "In our tests of r²SCAN on insulators without moments, the highest optical frequency at Γ, without any longitudinal shift, was typically 1.3% from the measured one (91 crystals) and the entropy at 298 K 1.2% (62), with nine in ten within about 6 and 4%, but one soft polar mode was 30% too low."}, "notes": ["The force constants are from frozen waves at 3 distinct wavevectors, on a superlattice that is at least 17 Å across.", "The LO–TO splitting is from Born charges and ε∞ found by perturbation theory with r²SCAN.", "The sums over the modes are given whether or not the crystal survives to each temperature, and leave out anharmonicity and thermal expansion.", "An instability between the calculated wavevectors could be missed, as could a weak one to a uniform strain.", "The Debye temperature is that of a Debye spectrum with the same mean frequency, and can lie far from the usual one, which rests on the sound waves.", "The dispersion's lines are in the reciprocal axes of the conventional cell, and run from Γ up to the wave that doubles the primitive cell. A point with * is interpolated, which is least sure for the lowest branches, and can make a real mode imaginary. At ζ = 0 the longitudinal modes have their shift for that direction.", "The remaining notes are on the crystal's structure and ground state.", "The gap in r²SCAN+rVV10 is typically 20 to 30% too narrow, by our tests."], "structure": {"cell": {"a": 12.519}, "sites": [["Ba", "24d", 0, 0.25, 0.25], ["Zr", "4a", 0, 0, 0], ["S", "8c", 0.25, 0.25, 0.25], ["S", "24e", 0.2103, 0, 0]], "relaxed_in": "r²SCAN+rVV10", "starting_structure": "a calculated one, made by putting other elements into a structure from the Materials Project or the Crystallography Open Database and relaxing it with the learned potential PET-OMat"}, "values": {"has_imaginary_modes": false, "highest_frequency_cm-1": 289, "optical_frequencies_at_gamma_cm-1": [50, 50, 50, 73, 73, 73, 78, 78, 78, 90, 90, 91, 91, 91, 129, 129, 129, 147, 180, 180, 180, 181, 181, 181, 186, 186, 186, 200, 200, 200, 200, 200, 200, 202, 202, 214, 214, 214, 247, 247, 247, 288], "frequencies_at_zone_boundary_cm-1": {"X": [36, 36, 52, 52, 63, 68, 68, 74, 77, 77, 89, 89, 90, 92, 95, 105, 118, 121, 121, 121, 131, 171, 171, 179, 187, 187, 190, 190, 191, 191, 193, 197, 200, 202, 213, 213, 213, 214, 214, 236, 241, 244, 244, 256, 289], "L": [50, 50, 50, 61, 61, 68, 68, 73, 74, 88, 88, 89, 89, 92, 92, 101, 107, 116, 120, 126, 126, 175, 176, 176, 183, 183, 185, 189, 189, 194, 194, 195, 202, 202, 203, 212, 212, 218, 226, 226, 233, 233, 256, 278, 289]}, "dispersion_cm-1": {"(ζ, 0, 0)": {"ζ = 0": [0, 0, 0, 50, 50, 50, 73, 73, 73, 78, 78, 78, 90, 90, 91, 91, 92, 129, 129, 147, 147, 180, 180, 180, 181, 181, 181, 186, 186, 192, 200, 200, 200, 200, 200, 202, 202, 213, 214, 214, 247, 247, 247, 285, 288], "ζ = 1/2*": [29, 29, 50, 50, 60, 61, 73, 73, 79, 79, 81, 85, 87, 87, 90, 92, 105, 125, 125, 137, 140, 175, 175, 180, 185, 185, 188, 188, 188, 194, 194, 197, 197, 202, 205, 205, 208, 215, 215, 219, 245, 247, 247, 274, 289], "ζ = 1": [36, 36, 52, 52, 63, 68, 68, 74, 77, 77, 89, 89, 90, 92, 95, 105, 118, 121, 121, 121, 131, 171, 171, 179, 187, 187, 190, 190, 191, 191, 193, 197, 200, 202, 213, 213, 213, 214, 214, 236, 241, 244, 244, 256, 289]}, "(ζ, ζ, 0)": {"ζ = 0": [0, 0, 0, 50, 50, 50, 73, 73, 73, 78, 78, 78, 90, 90, 91, 91, 92, 129, 129, 147, 147, 180, 180, 180, 181, 181, 181, 186, 186, 192, 200, 200, 200, 200, 200, 202, 202, 213, 214, 214, 247, 247, 247, 285, 288], "ζ = 1/2*": [40, 50, 50, 57, 62, 71, 72, 73, 75, 81, 83, 85, 88, 89, 94, 98, 110, 120, 127, 127, 127, 175, 175, 175, 183, 186, 188, 189, 191, 194, 195, 196, 198, 200, 205, 210, 215, 216, 217, 225, 233, 243, 254, 273, 289], "ζ = 1": [36, 36, 52, 52, 63, 68, 68, 74, 77, 77, 89, 89, 90, 92, 95, 105, 118, 121, 121, 121, 131, 171, 171, 179, 187, 187, 190, 190, 191, 191, 193, 197, 200, 202, 213, 213, 213, 214, 214, 236, 241, 244, 244, 256, 289]}, "(ζ, ζ, ζ)": {"ζ = 0": [0, 0, 0, 50, 50, 50, 73, 73, 73, 78, 78, 78, 90, 90, 91, 91, 92, 129, 129, 147, 147, 180, 180, 180, 181, 181, 181, 186, 186, 192, 200, 200, 200, 200, 200, 202, 202, 213, 214, 214, 247, 247, 247, 285, 288], "ζ = 1/4*": [32, 32, 48, 50, 56, 56, 73, 74, 74, 82, 82, 87, 89, 89, 92, 92, 96, 128, 128, 134, 139, 177, 178, 178, 183, 183, 184, 188, 188, 194, 196, 196, 201, 201, 202, 206, 206, 215, 217, 217, 243, 243, 252, 281, 289], "ζ = 1/2": [50, 50, 50, 61, 61, 68, 68, 73, 74, 88, 88, 89, 89, 92, 92, 101, 107, 116, 120, 126, 126, 175, 176, 176, 183, 183, 185, 189, 189, 194, 194, 195, 202, 202, 203, 212, 212, 218, 226, 226, 233, 233, 256, 278, 289]}}, "density_of_states": {"bin_width_cm-1": 20, "percent_of_modes": [0, 2, 8, 11, 14, 4, 7, 0, 7, 20, 13, 5, 5, 2, 2]}, "mean_frequency_cm-1": 151, "mean_frequency_by_element_cm-1": {"Ba": 89, "Zr": 148, "S": 198}, "debye_temperature_of_the_mean_frequency_K": 290, "widest_gap_cm-1": 24, "branch_groups": [{"branches": 21, "range_cm-1": [0, 147], "kinetic_energy_percent": {"Ba": 81, "S": 11}}, {"branches": 24, "range_cm-1": [171, 289], "kinetic_energy_percent": {"S": 90}}], "zero_point_energy_meV_per_atom": 28.1, "vibrational_free_energy_meV_per_atom": {"50 K": 27, "100 K": 22, "200 K": 1, "298 K": -32, "600 K": -177, "1000 K": -427}, "vibrational_entropy_J_per_K_mol_atoms": {"50 K": 4.9, "100 K": 13.7, "200 K": 27.5, "298 K": 36.7, "600 K": 53.7, "1000 K": 66.3}, "isochoric_heat_capacity_J_per_K_mol_atoms": {"50 K": 8.6, "100 K": 16.8, "200 K": 22.3, "298 K": 23.7, "600 K": 24.6, "1000 K": 24.8}, "isochoric_specific_heat_at_298_K_J_per_g_K": 0.303, "mean_on_site_force_constant_N_per_m": {"Ba": 76, "Zr": 140, "S": 78}, "rms_displacement_along_one_axis_at_298_K_Å": {"Ba": 0.105, "Zr": 0.089, "S": 0.101}, "rms_displacement_along_one_axis_at_0_K_Å": {"Ba": 0.04, "Zr": 0.04, "S": 0.055}}, "ground_state": {"method": "r²SCAN+rVV10", "program": "dft", "energy_above_hull_meV_per_atom": 46, "magnetic_order": "none"}, "notes_on_the_results": {"notes": ["The optical frequencies at Γ are without the shift of the longitudinal modes, which takes none above the highest.", "The zone's boundary is listed only where a wave doubles the cell. The softest mode there has 86% of its kinetic energy on Ba and 14% on S. Ba moves furthest."]}, "run_times": {"this_property": ["r²SCAN+rVV10 single point (15 atoms, 4×4×4 k-mesh): 17 s on 4 vCPUs (AMD EPYC).", "r²SCAN+rVV10 single point, 17 runs: from 13 s (15 atoms, 4×4×4 k-mesh) to 32 s (30 atoms, 32 k-points) on 16 vCPUs (AMD EPYC), summing to 6.2 min.", "r²SCAN DFPT permittivity and Born charges with their ground state (15 atoms, 3×3×3 k-mesh, further k-points of its own for the field's response): 12 s on 16 vCPUs (AMD EPYC).", "phonopy, phonon spectrum and thermal properties from given force constants (15 atoms): 2 s on 4 vCPUs (AMD EPYC).", "phonopy, phonon density of states from given force constants (15 atoms): 2 s on 4 vCPUs (AMD EPYC).", "phonopy, phonon dispersion from given force constants (15 atoms): 2 s on 4 vCPUs (AMD EPYC).", "Together these used 1.7 vCPU-hours."]}}